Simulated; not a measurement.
{"material": "amorphous SiO₂/largely crystalline HfO₂ with an oxide layer of 75% P and 25% Al", "family": "dipole layers between amorphous silica and largely crystalline hafnia", "design": {"dopant": "P", "codopant": "Al", "share": 25}, "added_cations_1e14_per_cm2": {"Al": 1.81, "P": 5.44}, "method": "Learned potentials made this structure. NEP89 quenched the two films, and PET-MAD relaxed them, and then, with every mass set to 25 u, melted the middle of the stack at 5000 K, held it at 3200 K for 4.5 ps, cooled it to 1400 K in 9 ps and then to 100 K, and relaxed it. r²SCAN at 500 eV (PAW, Γ point, dipole correction) then relaxed it for up to 12 steps, towards 0.12 eV/Å. Atoms tagged 0 stayed where the potentials put them, and those tagged 2 moved as one body. The undoped stacks' and crystalline oxides' values were calculated beforehand in the DFT code, with the same PAW files. A threshold shift is the vacuum step of a blank, which is the same stack with a layer of HfO₂, less this stack's. In trials with P alone, no chain of bonds joined the silica to the hafnia in 3 of 16 cells. The shift of such a cell is that of two separate faces with the oxide between them, and not of a bonded gate stack.", "check_against_measurements": "This method missed its check: for six elements, differences between mean shifts were 0.32 V off, where 0.25 was allowed and predicting no change gives 0.44. That supports a large change's direction, and not its size. The other quantities are unchecked. Measured with Al alone, in other stacks: +40 mV for each 10¹⁴/cm² (Suarez-Segovia et al., IEEE Electron Device Letters), and +0.12 V for 0.56 nm of its oxide (Zheng et al., IEEE Transactions on Electron Devices, 2022). No measured shift was compared for P.", "limits": "There is no silicon channel, gate metal or fixed charge, and the layer was put at the interface by hand. The potentials have no explicit long-range electrostatics. PET-MAD's energies favour large dipoles more than r²SCAN's do, so it probably exaggerates differences between layers. The slab's free faces can set its gap. The melt's height is fixed by an assumed volume for each oxide, which the added thickness mostly repeats.", "note": "This is one small glass. Its step scatters from glass to glass by 0.6 to 1.2 V, depending on the layer, so only the mean of many is a prediction. A state's shares are as the DFT code divides it among the atoms, and another division would give other shares.", "zero_of_the_shifts": "The blank only adds HfO₂ to HfO₂, which should shift nothing, yet its vacuum step lies 0.26 ± 0.05 V from that of the stack with no layer, for an unknown cause. So the zero of these shifts is unsure by about that much, and those from the blank were mostly more negative than the measured ones.", "threshold_shift_of_all_cells_V": {"mean": -0.291, "standard_error": 0.093, "cells": 126, "mean_from_the_stack_with_no_layer": -0.027}, "r2SCAN": {"vacuum_step_hafnia_less_silica_eV": -1.951, "slab_gap_eV": 4.183, "highest_filled_state_shares": {"O": 0.94, "Si": 0.0, "Hf": 0.06, "P": 0.0, "Al": 0.0}, "lowest_empty_state_shares": {"O": 0.41, "Si": 0.0, "Hf": 0.59, "P": 0.0, "Al": 0.0}, "threshold_shift_V": 0.024, "largest_force_left_eV_per_angstrom": 0.088, "dopants": {"Al": {"effective_coordination_number": 3.91, "oxygen_bond_angstrom": 1.751, "share_of_its_oxygens_on_Si": 0.25, "share_of_its_oxygens_on_Hf": 0.38}, "P": {"effective_coordination_number": 3.96, "oxygen_bond_angstrom": 1.537, "share_of_its_oxygens_on_Si": 0.04, "share_of_its_oxygens_on_Hf": 0.83}}, "Si_O_Si_bridges": 46, "oxygens_on_one_Si": 4, "O_O_bonds": 0}, "structure_from_the_learned_potentials": {"cell_angstrom": [10.5, 10.5, 30.0], "elements": "O O O O Si O O Si Si Si O O Si O O O O Si Si O O O O O Si Si O Si O O O O O Si Si Si O Si Si Si Si O O O O O O Si O O O O O O O O O O Si Si Si O O Si O O Si O O O Si O O O O O Hf O O Hf O O O O Hf O O O O O O O Hf O Hf O Hf O O Hf O O Hf Hf Hf Hf O Hf Hf O O Hf O O Hf O O O O O O Hf Hf O Hf O O O O O Hf Hf Hf O O Hf O Hf O O Hf O O O O O O P O O O O O O O Al O O O Al O O O P P P P O O P", "tags": "10110100000110001001000101100101011111111000110110010101111011101001000121111222212212211111221112221112111221121212212121112112121222221221122211111111111111111111111111", "positions_angstrom": [[2.281, 6.142, 10.344], [8.428, 9.501, 7.485], [1.385, 2.564, 9.535], [0.862, 6.063, 13.05], [6.46, 1.243, 6.009], [6.62, 4.554, 13.601], [7.334, 5.438, 5.726], [0.918, 10.482, 6.523], [5.293, 10.36, 8.254], [8.407, 6.592, 6.184], [3.147, 2.494, 6.092], [9.037, 4.687, 12.503], [7.346, 7.911, 11.34], [2.041, 4.934, 6.062], [6.105, 4.55, 7.975], [6.341, 0.931, 7.601], [5.054, 10.182, 9.858], [0.314, 2.493, 8.336], [7.405, 8.448, 8.181], [1.576, 0.027, 10.131], [0.814, 1.424, 7.245], [8.409, 8.034, 5.354], [5.873, 8.886, 7.792], [4.735, 5.278, 10.148], [0.693, 5.272, 6.93], [4.77, 9.257, 11.195], [5.306, 1.799, 12.067], [3.574, 0.929, 6.137], [9.287, 2.164, 8.729], [5.28, 2.684, 9.647], [3.861, 0.274, 7.613], [3.917, 10.11, 12.261], [2.281, 0.068, 5.625], [0.536, 9.581, 9.316], [2.118, 4.96, 13.058], [10.486, 5.119, 11.985], [7.11, 6.324, 11.539], [0.902, 6.559, 9.691], [9.085, 1.22, 10.081], [7.443, 4.88, 12.242], [3.867, 1.207, 12.609], [7.872, 6.982, 7.676], [10.147, 10.115, 5.574], [5.003, 0.852, 5.339], [6.171, 8.862, 11.89], [0.54, 8.102, 9.917], [0.218, 3.897, 7.594], [6.282, 2.336, 10.895], [2.551, 1.762, 11.805], [9.927, 5.966, 6.159], [1.153, 6.205, 8.157], [4.124, 7.803, 10.878], [7.592, 0.254, 5.348], [3.627, 3.204, 16.681], [3.555, 4.084, 8.102], [7.533, 1.304, 10.565], [3.509, 5.614, 12.475], [7.013, 3.733, 11.202], [1.335, 1.524, 10.786], [6.264, 4.364, 6.344], [3.727, 6.235, 10.979], [9.571, 10.233, 9.626], [10.256, 5.729, 10.491], [4.898, 4.13, 9.016], [10.228, 1.603, 11.221], [6.743, 2.852, 5.894], [3.355, 4.049, 6.477], [1.201, 4.004, 12.016], [0.94, 9.397, 7.727], [4.732, 4.597, 5.788], [8.635, 9.6, 5.876], [7.582, 8.325, 9.8], [4.629, 9.571, 22.846], [5.977, 3.952, 16.689], [6.67, 9.303, 17.384], [6.462, 7.834, 20.484], [0.812, 7.949, 15.836], [7.398, 0.825, 24.606], [2.1, 9.569, 22.64], [0.858, 2.571, 24.228], [7.398, 7.827, 24.617], [1.401, 4.423, 20.828], [7.397, 4.32, 24.612], [4.954, 4.325, 24.654], [5.353, 9.418, 20.785], [4.954, 7.819, 24.657], [4.633, 2.573, 22.841], [9.908, 7.66, 20.207], [1.844, 9.162, 19.802], [8.966, 1.272, 21.04], [4.112, 4.172, 21.059], [1.433, 1.891, 15.962], [6.103, 2.572, 24.234], [9.876, 9.571, 22.849], [4.936, 9.996, 17.065], [1.343, 9.936, 15.672], [0.463, 2.645, 20.967], [4.956, 0.824, 24.657], [7.349, 6.08, 22.657], [6.101, 9.571, 24.238], [9.631, 8.719, 17.093], [5.484, 1.479, 16.958], [6.789, 5.335, 15.358], [0.852, 6.072, 24.23], [2.525, 0.565, 19.59], [2.97, 7.664, 18.986], [0.92, 0.768, 20.722], [3.515, 7.821, 23.125], [6.097, 6.072, 24.238], [1.998, 2.561, 19.298], [7.812, 8.945, 14.866], [8.762, 7.823, 23.139], [1.391, 8.104, 17.735], [7.347, 9.573, 22.652], [5.867, 2.807, 20.634], [4.632, 6.074, 22.838], [10.21, 4.325, 24.659], [4.319, 5.972, 19.161], [2.151, 7.825, 24.604], [4.058, 7.898, 17.222], [9.878, 6.075, 22.844], [10.402, 5.74, 20.13], [5.479, 6.15, 20.776], [3.958, 0.821, 21.004], [3.518, 4.323, 23.122], [9.445, 5.344, 18.39], [6.598, 0.565, 20.534], [2.104, 2.574, 22.64], [6.616, 4.538, 20.547], [2.151, 4.318, 24.597], [2.918, 4.351, 19.461], [3.52, 0.822, 23.123], [8.766, 4.324, 23.137], [10.211, 0.823, 24.657], [9.88, 2.575, 22.845], [0.856, 9.569, 24.23], [1.75, 6.002, 19.085], [8.768, 0.823, 23.134], [2.151, 0.82, 24.594], [9.433, 4.186, 21.002], [10.436, 9.148, 18.924], [2.102, 6.078, 22.644], [10.209, 7.82, 24.661], [7.353, 2.577, 22.651], [2.428, 4.199, 14.405], [8.023, 6.62, 14.161], [8.632, 10.357, 19.078], [4.107, 7.665, 15.669], [2.958, 0.426, 17.362], [4.369, 9.624, 19.045], [10.07, 8.171, 14.263], [3.676, 1.596, 14.153], [7.521, 2.284, 19.276], [8.53, 4.503, 16.146], [4.808, 3.041, 18.805], [7.977, 8.542, 16.613], [7.921, 6.703, 16.831], [4.574, 9.071, 15.243], [10.397, 6.164, 16.241], [2.795, 2.714, 15.162], [3.91, 7.818, 21.007], [8.546, 8.335, 12.401], [5.141, 6.584, 15.37], [9.145, 5.656, 16.923], [1.542, 0.555, 16.677], [8.602, 8.013, 13.932], [5.024, 2.909, 17.239], [0.652, 0.452, 17.931], [2.701, 7.318, 15.19], [7.999, 0.963, 19.885]]}, "structure_after_r2SCAN": {"cell_angstrom": [10.5, 10.5, 30.0], "elements": "O O O O Si O O Si Si Si O O Si O O O O Si Si O O O O O Si Si O Si O O O O O Si Si Si O Si Si Si Si O O O O O O Si O O O O O O O O O O Si Si Si O O Si O O Si O O O Si O O O O O Hf O O Hf O O O O Hf O O O O O O O Hf O Hf O Hf O O Hf O O Hf Hf Hf Hf O Hf Hf O O Hf O O Hf O O O O O O Hf Hf O Hf O O O O O Hf Hf Hf O O Hf O Hf O O Hf O O O O O O P O O O O O O O Al O O O Al O O O P P P P O O P", "tags": "10110100000110001001000101100101011111111000110110010101111011101001000121111222212212211111221112221112111221121212212121112112121222221221122211111111111111111111111111", "positions_angstrom": [[2.364, 6.338, 10.318], [8.428, 9.501, 7.485], [1.399, 2.542, 9.531], [0.943, 6.132, 13.0], [6.46, 1.243, 6.009], [6.899, 4.739, 13.66], [7.334, 5.438, 5.726], [0.918, 10.482, 6.523], [5.293, 10.36, 8.254], [8.407, 6.592, 6.184], [3.147, 2.494, 6.092], [9.192, 4.599, 12.456], [7.516, 7.996, 11.35], [2.041, 4.934, 6.062], [6.105, 4.55, 7.975], [6.341, 0.931, 7.601], [5.142, 10.234, 9.875], [0.314, 2.493, 8.336], [7.405, 8.448, 8.181], [1.583, -0.012, 10.124], [0.814, 1.424, 7.245], [8.409, 8.034, 5.354], [5.873, 8.886, 7.792], [4.763, 5.309, 10.119], [0.693, 5.272, 6.93], [4.926, 9.314, 11.223], [5.364, 1.866, 12.071], [3.574, 0.929, 6.137], [9.287, 2.164, 8.729], [5.31, 2.709, 9.666], [3.861, 0.274, 7.613], [4.059, 10.147, 12.303], [2.281, 0.068, 5.625], [0.514, 9.575, 9.307], [2.245, 5.092, 13.05], [10.631, 5.099, 11.973], [7.348, 6.403, 11.576], [0.94, 6.589, 9.68], [9.112, 1.241, 10.093], [7.618, 4.926, 12.222], [3.94, 1.254, 12.599], [7.872, 6.982, 7.676], [10.147, 10.115, 5.574], [5.003, 0.852, 5.339], [6.331, 8.922, 11.934], [0.445, 8.093, 9.898], [0.218, 3.897, 7.594], [6.333, 2.401, 10.901], [2.599, 1.71, 11.782], [9.927, 5.966, 6.159], [1.153, 6.205, 8.157], [4.313, 7.863, 10.861], [7.592, 0.254, 5.348], [4.1, 3.5, 16.545], [3.555, 4.084, 8.102], [7.575, 1.368, 10.599], [3.611, 5.743, 12.439], [7.028, 3.814, 11.23], [1.374, 1.485, 10.77], [6.264, 4.364, 6.344], [3.818, 6.33, 10.936], [9.567, 10.254, 9.629], [10.377, 5.659, 10.474], [4.898, 4.13, 9.016], [10.273, 1.604, 11.224], [6.743, 2.852, 5.894], [3.355, 4.049, 6.477], [1.392, 4.044, 12.053], [0.94, 9.397, 7.727], [4.732, 4.597, 5.788], [8.635, 9.6, 5.876], [7.621, 8.359, 9.789], [5.436, 9.88, 22.646], [6.435, 4.296, 16.619], [7.169, 9.678, 17.245], [7.119, 8.12, 20.208], [1.262, 8.274, 15.675], [8.205, 1.134, 24.405], [2.907, 9.879, 22.439], [1.665, 2.881, 24.028], [8.205, 8.137, 24.417], [2.019, 4.711, 20.71], [8.204, 4.63, 24.412], [5.762, 4.635, 24.454], [6.033, 9.708, 20.532], [5.761, 8.129, 24.456], [5.44, 2.883, 22.64], [10.485, 7.996, 20.224], [2.416, 9.449, 19.644], [9.697, 1.616, 20.774], [4.745, 4.476, 20.859], [1.784, 2.226, 16.046], [6.91, 2.881, 24.034], [10.683, 9.88, 22.648], [5.435, 10.325, 16.858], [1.741, 10.278, 15.618], [1.096, 2.927, 20.716], [5.763, 1.133, 24.456], [8.156, 6.39, 22.456], [6.908, 9.88, 24.037], [10.133, 9.022, 16.957], [5.978, 1.802, 16.719], [7.269, 5.641, 15.312], [1.66, 6.381, 24.03], [3.149, 0.843, 19.506], [3.532, 7.965, 18.818], [1.707, 1.091, 20.789], [4.322, 8.131, 22.925], [6.904, 6.382, 24.037], [2.573, 2.841, 19.137], [8.249, 9.14, 14.762], [9.569, 8.133, 22.939], [1.905, 8.353, 17.584], [8.155, 9.882, 22.452], [6.459, 3.058, 20.447], [5.439, 6.383, 22.637], [11.017, 4.635, 24.459], [4.894, 6.262, 18.953], [2.958, 8.134, 24.403], [4.56, 8.236, 17.047], [10.685, 6.385, 22.644], [11.016, 6.081, 20.101], [6.132, 6.437, 20.512], [4.692, 1.174, 20.8], [4.325, 4.632, 22.922], [10.024, 5.775, 18.342], [7.28, 0.888, 20.481], [2.912, 2.884, 22.439], [7.221, 4.796, 20.359], [2.958, 4.628, 24.396], [3.493, 4.653, 19.318], [4.327, 1.131, 22.923], [9.573, 4.633, 22.937], [11.018, 1.133, 24.457], [10.687, 2.885, 22.645], [1.663, 9.879, 24.029], [2.33, 6.335, 19.021], [9.575, 1.132, 22.934], [2.958, 1.129, 24.393], [10.045, 4.494, 20.836], [10.987, 9.368, 18.791], [2.909, 6.388, 22.444], [11.016, 8.129, 24.461], [8.16, 2.887, 22.45], [2.597, 4.453, 14.449], [8.559, 6.799, 14.106], [9.18, 10.57, 18.969], [4.59, 7.988, 15.494], [3.445, 0.713, 17.232], [4.945, 9.962, 18.866], [10.514, 8.479, 14.067], [3.787, 1.751, 14.121], [8.103, 2.522, 19.051], [9.003, 4.818, 16.176], [5.332, 3.275, 18.651], [8.463, 8.854, 16.512], [8.4, 7.041, 16.809], [5.081, 9.382, 15.057], [10.846, 6.505, 16.114], [3.099, 2.982, 15.135], [4.608, 8.132, 20.804], [8.793, 8.495, 12.294], [5.617, 6.896, 15.222], [9.634, 6.005, 16.881], [1.988, 0.856, 16.654], [9.037, 8.22, 13.812], [5.503, 3.204, 17.082], [1.168, 0.709, 17.954], [3.173, 7.668, 15.032], [8.63, 1.256, 19.719]]}, "run_times": ["melt and quench of 2 cells with the learned potential PET-MAD, 64 runs (170 atoms): 2,314 to 6,516 s each on 4 vCPUs (AMD EPYC, Intel Xeon).", "r²SCAN relaxation, 128 runs (170 atoms): 113 to 1,440 s each on 16 vCPUs (AMD EPYC, Intel Xeon).", "HSE06 single point, 3 runs (170 atoms): 576 to 967 s each on 16 vCPUs (AMD EPYC, Intel Xeon)."]}